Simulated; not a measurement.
{"formula": "La2Pd4AuAs3", "space_group": "P-4m2", "property": "plasma frequency and Fermi velocity", "method": {"name": "r²SCAN", "program": "The DFT code and BoltzTraP2 26.3.1", "known_error": "In our tests on 28 metals, its plasma frequencies missed the measured ones by 13% in the median and were mostly too high, most of all in the magnets Fe and FeSn, at 1.7 and 2.6 times the measured."}, "notes": ["BoltzTraP2 interpolated the bands from 660 irreducible k-points. The sums over the Fermi surface are at 300 K, without spin–orbit coupling. The plasma frequency is Drude's, unscreened. All electrons are taken to have one mean free path λ, which isn't calculated. Correlations that make electrons heavier are left out."], "structure": {"cell": {"a": 4.409, "c": 10.277}, "sites": [["La", "2g", 0, 0.5, 0.2459], ["Pd", "1a", 0, 0, 0], ["Pd", "1b", 0.5, 0.5, 0], ["Pd", "2g", 0, 0.5, 0.6371], ["Au", "1c", 0.5, 0.5, 0.5], ["As", "1d", 0, 0, 0.5], ["As", "2g", 0, 0.5, 0.8722]], "relaxed_in": "r²SCAN", "starting_structure": "a calculated one from the Alexandria database"}, "values": {"plasma_frequency_eV": 3.56, "rms_fermi_velocity_1e5_m_per_s": 4.51, "resistivity_times_mean_free_path_1e-16_ohm_m2": 19.3, "lowest_plasma_frequency_eV": 2.15, "highest_plasma_frequency_eV": 4.08, "resistivity_times_mean_free_path_along_best_axis_1e-16_ohm_m2": 15.2, "resistivity_times_mean_free_path_along_worst_axis_1e-16_ohm_m2": 42.1}, "ground_state": {"method": "r²SCAN", "program": "dft", "energy_above_hull_meV_per_atom": 61, "magnetic_order": "none"}, "notes_on_the_results": {"notes": ["The plasma frequency is 4.08 eV in the ab plane and 2.15 along c, with a root mean square of 3.56. On their own k-mesh, these sums have 0.48 states per eV and atom at the Fermi level.", "The resistivity times λ is 15.2 × 10⁻¹⁶ Ω m² in the ab plane and 42.1 along c, with a harmonic mean of 19.3."]}, "run_times": {"this_property": ["r²SCAN single point with band energies (10 atoms, 256 k-points, bands at 50 k-points): 30 s on 4 vCPUs (AMD EPYC).", "r²SCAN single point with band energies, 6 runs (10 atoms, 256 k-points): from 20 s (bands at 115 k-points) to 44 s (bands at 320 k-points) on 16 vCPUs (AMD EPYC), summing to 3.3 min.", "BoltzTraP2, band interpolation and Boltzmann transport, 4 runs (10 atoms, 6 bands): from 3 s (50 irreducible k-points) to 6 s (660 irreducible k-points) on 4 vCPUs (Intel Xeon), summing to 15 s.", "Together these used 56 vCPU-minutes."]}}